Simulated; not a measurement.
{"material": "amorphous Si₁O₀.₈N₀.₈ on monolayer WS₂", "family": "amorphous insulators on monolayer channels", "design": {"channel": "WS2", "host": "Si", "guest": null, "share": 0.5, "nitrogen": 0.5}, "what": "one periodic stack of amorphous Si₁O₀.₈N₀.₈ and monolayer WS₂, with two interfaces", "formula": "W12H8N44O44S24Si53", "method": "A stack is periodic, with one perfect trigonal prismatic sheet of 12 formula units between the two faces of a film of the insulator. The film was melted and quenched alone by the learned potential PET-MAD, with every mass set to 25 u, and four hydrogens on each face, which extra anions balance (two H₂O in an oxide). Restraints kept it within 21 Å, the anions apart, and each hydrogen on an anion near its face. That potential, with D3's dispersion, laid the sheet on the film and set the stack's height. Then r²SCAN+rVV10 relaxed its atoms for up to about eight steps at Γ, and r²SCAN at one other k-point lined up the sheet and the film's middle by the potentials at their atoms. The insulator's edges are medians over 5 cells of the glass alone, which PET-MAD quenched and r²SCAN relaxed. They are from PBE0 with 1/ε∞ of exact exchange, in one snapshot of PET-MAD's zero-point and 300 K vibrations. The sheet is cut from the 2H crystal, as r²SCAN+rVV10 relaxes that. Its edges are the free sheet's in HSE06, each moved as spin–orbit coupling moves r²SCAN's. The code is our DFT code, but for the crystal, the spin–orbit shifts and the glass's ε∞, which are VASP's.", "check_against_measurements": {"summary": "This method failed its check, against 20 barriers for holes by photoemission on MoS₂ and WS₂ of one or more layers. A change of insulator was 1.31 eV off (root mean square), where 0.5 was allowed and predicting no change gives 1.28. The values were 1.0 eV off, and the worst, one each of TiO₂ and ZnO, 2.5 eV. Three changes of channel on silica were 0.95 eV off, against 0.57. Six conduction edges by internal photoemission were from 0.4 eV too low to 1.4 eV too high. These figures are from before hydrogen was tethered to the anions in the melt. The channel's gap, which the barrier for electrons subtracts, is unchecked, as are the density, the permittivity and the bonds.", "properties": {}}, "caveats": ["The barriers rest on the dipoles of the film's faces, which the potential and the assumed amount of hydrogen set, and the standard errors leave that out. The potential feels no long-range field, and nothing keeps a film unpolarised. So a stack's barriers are for the film's middle, between faces whose own can differ by 2 eV. An insulator that is grown on a sheet may meet it quite differently, and its screening of the sheet's gap isn't included.", "A stack has a gap if r²SCAN gives it over 0.3 eV at its one k-point. The others are averaged in, and the mean is unsound if they are the majority.", "By our own rule, a cell is partly crystallised if its cations' strongest Bragg peak is over half a perfect crystal's. Glassy ones have 0.15 to 0.4 of it, and some lie between.", "The hybrid's gaps of these glasses can miss those of real films by about 2 eV either way. Silica's is 9.9 eV against a measured 8.9 (Afanas'ev and Stesmans, 2000).", "The quick quench leaves defects in some films, such as molecules of water, or silicon with under four anions."], "against_photoemission": "This very pair wasn't compared. In the check's SiO₂ on monolayer WS₂, the barrier for holes is 0.97 eV above one group's measured value. In the check's SiO₂ on multilayer WS₂, the insulator's conduction edge over the channel's valence edge is 0.59 eV above one group's measured value, and the barrier for holes is 0.85 eV above one group's measured value. Nitrogen moves the valence edge, and this design may miss by another amount.", "this_stack": {"electron_barrier_ev": 1.853, "hole_barrier_ev": 2.485, "r2scan_gap_at_one_k_point_ev": 1.978}, "mean_of_all_stacks": {"electron_barrier_ev": 2.392, "hole_barrier_ev": 1.946, "percent_with_a_gap": 81.25}, "partly_crystallised": false, "strongest_bragg_peak_of_the_cations": 0.15, "closest_pair_across_without_hydrogen": {"atoms": "S–O", "angstrom": 2.87}, "hydrogens_on_no_anion": 0, "oxygens_with_two_or_more_hydrogens": 1, "silicons_with_under_four_anions": 7, "quench_ps": 14.4, "structure_from_learned_potential": {"lattice_angstrom": [[10.97, 0.0, 0.0], [-5.485, 9.5, 0.0], [0.0, 0.0, 26.989]], "sites_fractional": [["W", 0.187, 0.6746, 0.0573], ["S", 0.8543, 0.3418, 0.9994], ["S", 0.854, 0.3411, 0.1151], ["W", 0.3536, 0.0083, 0.0571], ["S", 0.0207, 0.6742, 0.9992], ["S", 0.0212, 0.6755, 0.1153], ["W", 0.1879, 0.1749, 0.0573], ["S", 0.8553, 0.8427, 0.9983], ["S", 0.8538, 0.842, 0.1144], ["W", 0.3543, 0.5088, 0.057], ["S", 0.0226, 0.1762, 0.9994], ["S", 0.0205, 0.1752, 0.1148], ["W", 0.5196, 0.8408, 0.0567], ["S", 0.1875, 0.5087, 0.9992], ["S", 0.1872, 0.5082, 0.1147], ["W", 0.5206, 0.3416, 0.0571], ["S", 0.1872, 0.0085, 0.9989], ["S", 0.1868, 0.0081, 0.1149], ["W", 0.6883, 0.6753, 0.0561], ["S", 0.3537, 0.3418, 0.9992], ["S", 0.3544, 0.3428, 0.115], ["W", 0.8556, 0.0086, 0.0565], ["S", 0.5201, 0.6749, 0.9985], ["S", 0.5231, 0.6765, 0.1136], ["W", 0.6871, 0.1755, 0.057], ["S", 0.3533, 0.8413, 0.9991], ["S", 0.3545, 0.8419, 0.1147], ["W", 0.8542, 0.5085, 0.0574], ["S", 0.5208, 0.1749, 0.9992], ["S", 0.5207, 0.1752, 0.1148], ["W", 0.0208, 0.8415, 0.0569], ["S", 0.6878, 0.5074, 0.9991], ["S", 0.687, 0.5092, 0.1147], ["W", 0.0211, 0.3419, 0.0569], ["S", 0.6861, 0.0075, 0.9998], ["S", 0.6886, 0.0081, 0.1137], ["Si", 0.3961, 0.2517, 0.6111], ["Si", 0.9558, 0.0539, 0.732], ["O", 0.5196, 0.4187, 0.3693], ["O", 0.7734, 0.8921, 0.5443], ["Si", 0.3688, 0.3902, 0.3899], ["Si", 0.1298, 0.5179, 0.8431], ["Si", 0.9574, 0.2349, 0.8717], ["O", 0.1199, 0.6854, 0.3166], ["Si", 0.0213, 0.5018, 0.4516], ["N", 0.1674, 0.9202, 0.6312], ["Si", 0.1026, 0.0385, 0.6435], ["Si", 0.0218, 0.9968, 0.839], ["N", 0.2337, 0.2644, 0.3563], ["N", 0.4235, 0.9533, 0.6933], ["N", 0.2643, 0.5091, 0.3009], ["O", 0.4886, 0.7121, 0.5745], ["N", 0.052, 0.6528, 0.4175], ["O", 0.6904, 0.4853, 0.2889], ["Si", 0.8071, 0.9839, 0.5949], ["N", 0.0788, 0.3949, 0.8855], ["N", 0.2121, 0.1968, 0.6141], ["O", 0.3371, 0.749, 0.3679], ["Si", 0.0922, 0.497, 0.6441], ["Si", 0.4393, 0.818, 0.55], ["N", 0.9343, 0.198, 0.7375], ["Si", 0.431, 0.3096, 0.4888], ["N", 0.9288, 0.7498, 0.6795], ["N", 0.3279, 0.3423, 0.4524], ["Si", 0.8937, 0.1057, 0.3319], ["O", 0.3162, 0.0327, 0.2342], ["N", 0.7947, 0.9027, 0.7146], ["O", 0.1326, 0.4476, 0.7887], ["O", 0.2562, 0.2661, 0.2556], ["Si", 0.8225, 0.6487, 0.2915], ["O", 0.1084, 0.1914, 0.5101], ["Si", 0.7217, 0.4047, 0.4667], ["N", 0.479, 0.9891, 0.3061], ["Si", 0.1927, 0.3256, 0.3014], ["O", 0.8532, 0.2346, 0.825], ["N", 0.2783, 0.7521, 0.2413], ["Si", 0.8483, 0.9105, 0.4137], ["Si", 0.6518, 0.0651, 0.274], ["Si", 0.9, 0.5397, 0.5456], ["Si", 0.3478, 0.8521, 0.7462], ["N", 0.9243, 0.4369, 0.7308], ["N", 0.7851, 0.0031, 0.4544], ["N", 0.1826, 0.9627, 0.3973], ["O", 0.2007, 0.5803, 0.5991], ["O", 0.6798, 0.4506, 0.8149], ["N", 0.5574, 0.2951, 0.4664], ["N", 0.9026, 0.8087, 0.4389], ["Si", 0.9996, 0.6015, 0.357], ["O", 0.8878, 0.6563, 0.3465], ["O", 0.6644, 0.9083, 0.6304], ["O", 0.7681, 0.2364, 0.2704], ["O", 0.4415, 0.8232, 0.787], ["Si", 0.0959, 0.6604, 0.2575], ["O", 0.175, 0.0383, 0.3059], ["Si", 0.4333, 0.9199, 0.3639], ["O", 0.2558, 0.6956, 0.724], ["N", 0.114, 0.421, 0.4421], ["N", 0.1666, 0.4466, 0.6905], ["N", 0.6721, 0.6793, 0.6452], ["O", 0.3791, 0.5804, 0.2056], ["O", 0.5645, 0.9399, 0.5186], ["Si", 0.8171, 0.2616, 0.5993], ["Si", 0.461, 0.6896, 0.7995], ["N", 0.9313, 0.4288, 0.3411], ["Si", 0.6812, 0.0002, 0.4052], ["Si", 0.0482, 0.8161, 0.4207], ["N", 0.9279, 0.961, 0.6272], ["Si", 0.9355, 0.6076, 0.7125], ["N", 0.6557, 0.1977, 0.7417], ["O", 0.8375, 0.1276, 0.9107], ["O", 0.4034, 0.5752, 0.7548], ["O", 0.7578, 0.7512, 0.2909], ["N", 0.7194, 0.2211, 0.6532], ["Si", 0.8016, 0.3041, 0.378], ["O", 0.4307, 0.6706, 0.6669], ["N", 0.4417, 0.1416, 0.6385], ["Si", 0.0293, 0.7453, 0.6325], ["N", 0.0436, 0.6159, 0.6613], ["Si", 0.1743, 0.3382, 0.4733], ["Si", 0.5605, 0.1212, 0.6841], ["Si", 0.5574, 0.7385, 0.6287], ["Si", 0.3022, 0.1465, 0.2708], ["N", 0.0336, 0.5321, 0.5159], ["N", 0.0122, 0.2493, 0.2974], ["O", 0.4977, 0.4048, 0.6377], ["O", 0.6948, 0.9951, 0.7842], ["Si", 0.2142, 0.2661, 0.5569], ["Si", 0.6453, 0.5206, 0.6592], ["Si", 0.6732, 0.825, 0.3143], ["N", 0.7442, 0.4809, 0.6933], ["N", 0.3837, 0.2916, 0.5484], ["Si", 0.1418, 0.0684, 0.3625], ["O", 0.3675, 0.6121, 0.8496], ["N", 0.8073, 0.1246, 0.5651], ["N", 0.5301, 0.9962, 0.4117], ["Si", 0.3566, 0.6445, 0.2564], ["O", 0.0428, 0.1295, 0.8689], ["Si", 0.7339, 0.996, 0.5128], ["Si", 0.0429, 0.3805, 0.7387], ["O", 0.3917, 0.5486, 0.3904], ["Si", 0.3155, 0.5919, 0.7096], ["O", 0.6296, 0.7419, 0.8033], ["O", 0.9543, 0.6808, 0.5786], ["N", 0.754, 0.9941, 0.2912], ["O", 0.9788, 0.3476, 0.6195], ["N", 0.9577, 0.6959, 0.248], ["O", 0.2439, 0.8912, 0.7757], ["O", 0.6554, 0.2922, 0.3596], ["Si", 0.1052, 0.7718, 0.8083], ["O", 0.7925, 0.538, 0.5035], ["O", 0.0806, 0.8923, 0.8449], ["O", 0.2254, 0.4251, 0.5349], ["N", 0.6923, 0.8557, 0.3781], ["N", 0.9684, 0.0294, 0.3681], ["N", 0.8007, 0.1519, 0.3722], ["Si", 0.3729, 0.6323, 0.3454], ["Si", 0.779, 0.161, 0.7726], ["N", 0.8404, 0.3831, 0.4367], ["N", 0.0256, 0.4829, 0.2428], ["O", 0.0955, 0.0754, 0.7031], ["Si", 0.7467, 0.8824, 0.7756], ["N", 0.4972, 0.7244, 0.2991], ["Si", 0.7676, 0.3376, 0.7039], ["Si", 0.5835, 0.3611, 0.3266], ["N", 0.9239, 0.9669, 0.79], ["O", 0.3098, 0.7063, 0.5155], ["O", 0.9785, 0.6903, 0.7668], ["O", 0.3804, 0.8848, 0.5921], ["Si", 0.8283, 0.8198, 0.6688], ["O", 0.7978, 0.3861, 0.5723], ["O", 0.4586, 0.2419, 0.2938], ["Si", 0.3899, 0.9364, 0.2485], ["Si", 0.3402, 0.9598, 0.6364], ["N", 0.1264, 0.6635, 0.8433], ["Si", 0.9354, 0.3516, 0.285], ["Si", 0.1898, 0.5608, 0.5399], ["N", 0.5515, 0.999, 0.2216], ["H", 0.0227, 0.457, 0.2066], ["H", 0.9282, 0.6944, 0.2122], ["H", 0.5823, 0.0194, 0.1861], ["H", 0.3846, 0.4957, 0.2093], ["H", 0.6594, 0.3601, 0.8024], ["H", 0.781, 0.504, 0.817], ["H", 0.7572, 0.1404, 0.9129], ["H", 0.3773, 0.5368, 0.864]]}, "structure_after_r2scan": {"lattice_angstrom": [[10.97, 0.0, 0.0], [-5.485, 9.5, 0.0], [0.0, 0.0, 26.989]], "sites_fractional": [["W", 0.2082, 0.6888, 0.0545], ["S", 0.8746, 0.3551, 0.9963], ["S", 0.8759, 0.3563, 0.1127], ["W", 0.3751, 0.0226, 0.0548], ["S", 0.0419, 0.6889, 0.9962], ["S", 0.0417, 0.689, 0.1127], ["W", 0.2088, 0.1895, 0.0549], ["S", 0.8761, 0.8568, 0.9959], ["S", 0.8755, 0.8557, 0.1125], ["W", 0.3752, 0.5229, 0.0548], ["S", 0.0432, 0.1895, 0.9965], ["S", 0.0421, 0.1897, 0.1129], ["W", 0.5407, 0.8549, 0.055], ["S", 0.209, 0.5229, 0.9963], ["S", 0.2072, 0.5219, 0.1125], ["W", 0.542, 0.3562, 0.0547], ["S", 0.209, 0.023, 0.9965], ["S", 0.208, 0.0222, 0.1128], ["W", 0.7092, 0.6896, 0.0541], ["S", 0.3752, 0.3562, 0.9966], ["S", 0.3755, 0.3564, 0.113], ["W", 0.8763, 0.0229, 0.0544], ["S", 0.5414, 0.6894, 0.9963], ["S", 0.5436, 0.6894, 0.1124], ["W", 0.7081, 0.1897, 0.055], ["S", 0.375, 0.8557, 0.9965], ["S", 0.3739, 0.8551, 0.1129], ["W", 0.8752, 0.5224, 0.0544], ["S", 0.5418, 0.1892, 0.9967], ["S", 0.5414, 0.1896, 0.1131], ["W", 0.042, 0.8559, 0.0544], ["S", 0.7085, 0.5221, 0.9962], ["S", 0.7091, 0.5234, 0.1126], ["W", 0.042, 0.3559, 0.0542], ["S", 0.7062, 0.0212, 0.9979], ["S", 0.7097, 0.0226, 0.1125], ["Si", 0.389, 0.2478, 0.6121], ["Si", 0.9463, 0.0499, 0.733], ["O", 0.5171, 0.4159, 0.3706], ["O", 0.7649, 0.8884, 0.546], ["Si", 0.3656, 0.3875, 0.3903], ["Si", 0.1201, 0.515, 0.8435], ["Si", 0.962, 0.2326, 0.8691], ["O", 0.1173, 0.6793, 0.3169], ["Si", 0.0163, 0.4985, 0.4519], ["N", 0.1586, 0.9169, 0.6324], ["Si", 0.0942, 0.035, 0.6449], ["Si", 0.0256, 0.002, 0.8372], ["N", 0.2302, 0.2609, 0.3571], ["N", 0.4162, 0.948, 0.6932], ["N", 0.2616, 0.5049, 0.3005], ["O", 0.4815, 0.7092, 0.5756], ["N", 0.047, 0.6491, 0.418], ["O", 0.6882, 0.4831, 0.2902], ["Si", 0.799, 0.9822, 0.5961], ["N", 0.0701, 0.3944, 0.8866], ["N", 0.2047, 0.1926, 0.6152], ["O", 0.3349, 0.7464, 0.3678], ["Si", 0.0845, 0.4934, 0.6444], ["Si", 0.4315, 0.814, 0.5503], ["N", 0.9254, 0.1943, 0.7378], ["Si", 0.4281, 0.3068, 0.4901], ["N", 0.9189, 0.7444, 0.6792], ["N", 0.3266, 0.3414, 0.4533], ["Si", 0.8896, 0.1008, 0.3324], ["O", 0.3141, 0.0298, 0.2348], ["N", 0.7861, 0.8974, 0.7163], ["O", 0.1243, 0.4433, 0.7893], ["O", 0.2521, 0.2615, 0.2561], ["Si", 0.8208, 0.6467, 0.2922], ["O", 0.1051, 0.1883, 0.5105], ["Si", 0.7161, 0.3983, 0.4671], ["N", 0.4766, 0.9858, 0.3064], ["Si", 0.1894, 0.3217, 0.3018], ["O", 0.8494, 0.234, 0.8255], ["N", 0.2756, 0.7487, 0.241], ["Si", 0.8436, 0.906, 0.4142], ["Si", 0.6493, 0.0617, 0.2744], ["Si", 0.8937, 0.5377, 0.5453], ["Si", 0.3412, 0.8476, 0.7462], ["N", 0.917, 0.4342, 0.731], ["N", 0.7782, 0.9969, 0.4552], ["N", 0.1788, 0.9594, 0.3984], ["O", 0.1924, 0.5766, 0.5994], ["O", 0.6766, 0.4523, 0.8123], ["N", 0.5526, 0.2852, 0.4701], ["N", 0.8984, 0.8054, 0.4404], ["Si", 0.997, 0.5974, 0.3574], ["O", 0.887, 0.6544, 0.347], ["O", 0.656, 0.9072, 0.6318], ["O", 0.7659, 0.2331, 0.2712], ["O", 0.4353, 0.8183, 0.7866], ["Si", 0.0936, 0.657, 0.2578], ["O", 0.1725, 0.035, 0.3068], ["Si", 0.4288, 0.9173, 0.3645], ["O", 0.2456, 0.6901, 0.7254], ["N", 0.11, 0.4182, 0.444], ["N", 0.1589, 0.4428, 0.691], ["N", 0.6623, 0.6761, 0.6465], ["O", 0.3818, 0.5794, 0.2055], ["O", 0.5577, 0.9372, 0.5197], ["Si", 0.8093, 0.2599, 0.5997], ["Si", 0.4534, 0.6844, 0.8002], ["N", 0.9286, 0.4242, 0.3425], ["Si", 0.6751, 0.995, 0.4056], ["Si", 0.043, 0.8125, 0.4209], ["N", 0.9193, 0.959, 0.6288], ["Si", 0.9273, 0.6042, 0.7129], ["N", 0.649, 0.192, 0.742], ["O", 0.8505, 0.1037, 0.9044], ["O", 0.3959, 0.5709, 0.7552], ["O", 0.7562, 0.7492, 0.2914], ["N", 0.7109, 0.2196, 0.6535], ["Si", 0.7976, 0.2991, 0.3787], ["O", 0.422, 0.6714, 0.668], ["N", 0.4343, 0.1366, 0.6391], ["Si", 0.021, 0.7409, 0.6325], ["N", 0.0352, 0.612, 0.6617], ["Si", 0.1723, 0.3359, 0.474], ["Si", 0.5537, 0.1157, 0.6843], ["Si", 0.5492, 0.7372, 0.6299], ["Si", 0.2994, 0.1431, 0.2715], ["N", 0.0271, 0.5285, 0.5165], ["N", 0.0091, 0.2453, 0.2983], ["O", 0.4877, 0.3996, 0.6401], ["O", 0.6881, 0.992, 0.7864], ["Si", 0.2084, 0.2624, 0.5578], ["Si", 0.6355, 0.5171, 0.661], ["Si", 0.6697, 0.8214, 0.3145], ["N", 0.7361, 0.4786, 0.6949], ["N", 0.3784, 0.2888, 0.5497], ["Si", 0.1381, 0.0647, 0.3632], ["O", 0.3595, 0.6094, 0.85], ["N", 0.8004, 0.1225, 0.5657], ["N", 0.5243, 0.991, 0.4128], ["Si", 0.3545, 0.6409, 0.2562], ["O", 0.0669, 0.1498, 0.8605], ["Si", 0.7266, 0.9914, 0.5132], ["Si", 0.0349, 0.3771, 0.7391], ["O", 0.3869, 0.5451, 0.3905], ["Si", 0.3069, 0.5882, 0.7104], ["O", 0.6217, 0.7368, 0.8046], ["O", 0.947, 0.6786, 0.5785], ["N", 0.7509, 0.9902, 0.2914], ["O", 0.9704, 0.3433, 0.6206], ["N", 0.9567, 0.6951, 0.249], ["O", 0.2394, 0.8904, 0.7751], ["O", 0.6521, 0.2892, 0.3607], ["Si", 0.1008, 0.7718, 0.8077], ["O", 0.7867, 0.5344, 0.5027], ["O", 0.0782, 0.8927, 0.8432], ["O", 0.2219, 0.422, 0.5366], ["N", 0.6886, 0.8523, 0.3783], ["N", 0.9648, 0.0249, 0.3688], ["N", 0.7955, 0.1466, 0.3727], ["Si", 0.3693, 0.6288, 0.3451], ["Si", 0.7716, 0.1572, 0.7738], ["N", 0.8357, 0.3771, 0.4377], ["N", 0.0206, 0.4789, 0.2434], ["O", 0.0871, 0.0711, 0.7047], ["Si", 0.7387, 0.8784, 0.7774], ["N", 0.4943, 0.7202, 0.2992], ["Si", 0.7592, 0.335, 0.7048], ["Si", 0.5806, 0.3585, 0.3275], ["N", 0.915, 0.9646, 0.7917], ["O", 0.3039, 0.7009, 0.5157], ["O", 0.9732, 0.6904, 0.7667], ["O", 0.3707, 0.88, 0.5921], ["Si", 0.8197, 0.8164, 0.6699], ["O", 0.7917, 0.3858, 0.5731], ["O", 0.4557, 0.2398, 0.2945], ["Si", 0.3877, 0.933, 0.2488], ["Si", 0.3311, 0.955, 0.6367], ["N", 0.1238, 0.6639, 0.8425], ["Si", 0.9328, 0.3479, 0.286], ["Si", 0.1826, 0.5561, 0.5402], ["N", 0.5495, 0.9959, 0.2219], ["H", 0.9896, 0.4515, 0.2077], ["H", 0.9362, 0.7167, 0.2145], ["H", 0.5818, 0.0049, 0.1866], ["H", 0.3826, 0.4923, 0.2095], ["H", 0.6533, 0.3557, 0.8091], ["H", 0.7759, 0.5023, 0.8199], ["H", 0.7606, 0.097, 0.9092], ["H", 0.3716, 0.5419, 0.8692]]}, "definitions": "The barrier for holes is the channel's valence edge less the insulator's, and that for electrons is the insulator's conduction edge less the channel's. By our own rule, the glass's valence edge passes over one filled level for every 20 anions, which in oxides usually puts it 0.2 to 0.7 eV under the highest, and with nitrogen can put it further. Its conduction edge passes over up to as many empty levels that are spread over fewer than ten atoms.", "run_times": ["r²SCAN and HSE06 on the channel in our DFT code, 2 runs (3 to 12 atoms): 22 to 28 s each on 16 vCPUs (AMD EPYC, Intel Xeon).", "melt, quench and vibrations of the glass with PET-MAD, 6 runs (125 atoms): 1,807 to 3,124 s each on 4 vCPUs (AMD EPYC).", "r²SCAN relaxation of the glass in our DFT code, 5 runs (125 atoms): 89 to 434 s each on 16 vCPUs (AMD EPYC).", "levels of the glass in our DFT code, once with HSE06 and twice with dielectric-dependent PBE0, 5 runs (125 atoms): 281 to 481 s each on 16 vCPUs (AMD EPYC, Intel Xeon).", "r²SCAN relaxation of the glass in our DFT code, with no result: 279 s on 16 vCPUs (AMD EPYC).", "melt and quench of the film with PET-MAD, 16 runs (149 atoms): 1,593 to 3,053 s each on 4 vCPUs (AMD EPYC, Intel Xeon).", "relaxation of the sheet on the film with PET-MAD and D3, 16 runs (185 atoms): 352 to 789 s each on 4 vCPUs (AMD EPYC, Intel Xeon).", "r²SCAN+rVV10 relaxation of the stack in our DFT code, 16 runs (185 atoms): 47 to 224 s each on 16 vCPUs (AMD EPYC, Intel Xeon)."]}